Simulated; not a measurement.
{"formula": "Dy2OSeF2", "space_group": "P6_3/m", "property": "effective masses", "method": {"name": "r²SCAN without spin–orbit coupling or phonons, as the bare bands' conductivity masses, averaged over each edge's carriers at 300 K", "program": "Our DFT code and BoltzTraP2 26.3.1", "known_error": "We have no test with 4f electrons in the core, and in our tests against HSE06 with spin–orbit coupling, r²SCAN's mean masses were 8% off for the electrons of 12 semiconductors and 13% off for the holes of nine, which were mostly too light."}, "notes": ["A carrier's mass is the harmonic mean over directions.", "The distance to the next band is the least at one k-point, among the states within 0.1 eV of the edge.", "Real 4f levels, which are left out, can lie within the gap, and then take the place of a band edge.", "Coordinates of k are in the reciprocal axes of the conventional cell.", "The remaining notes are on the crystal's structure and ground state.", "Dy is calculated as trivalent, with its 4f electrons held in the core, so their moment and levels are left out. Its PAW file is pslibrary's, regenerated with an added f projector that was set by agreement with VASP.", "The gap in r²SCAN is usually too narrow, but the 4f levels that are left out, above all Pr's and Tb's, can really lie inside a wide gap, and make the real one narrower still."], "values": {"electron_mass_mₑ": 2.8, "electron_masses_by_direction_mₑ": {"in the ab plane": 5.2, "along c": 1.4}, "electron_density_of_states_mass_mₑ": 3.5, "effective_density_of_conduction_states_at_300_K_per_cm3": 1.7e+20, "conduction_bottom_at": "Γ", "distance_to_the_next_conduction_band_eV": 0.0, "hole_mass_mₑ": 1.3, "hole_masses_by_direction_mₑ": {"in the ab plane": 20, "along c": 0.44}, "hole_density_of_states_mass_mₑ": 5.0, "effective_density_of_valence_states_at_300_K_per_cm3": 2.8e+20, "valence_top_at": "near k = (0.17, 0.16, 0)", "distance_to_the_next_valence_band_eV": 0.0}, "structure": {"cell": {"a": 13.295, "c": 3.715}, "sites": [["Dy", "6h", 0.0553, 0.2887, 0.25], ["Dy", "6h", 0.1168, 0.6029, 0.25], ["O", "6h", 0.4266, 0.0143, 0.25], ["Se", "6h", 0.4871, 0.281, 0.25], ["F", "6h", 0.0663, 0.7521, 0.25], ["F", "6h", 0.2073, 0.1059, 0.25]], "relaxed_in": "r²SCAN", "starting_structure": "a calculated one from the Materials Project"}, "ground_state": {"method": "r²SCAN", "program": "our DFT code", "energy_above_hull_meV_per_atom": 0, "magnetic_order_without_4f_moments": "none"}, "notes_on_the_results": {"notes": ["The valence band comes within 0.02 eV of its top at Γ too."]}, "run_times": {"this_property": ["Our DFT code, r²SCAN single point with band energies, 6 runs (36 atoms, 24 k-points): from 18 s (bands at 24 k-points) to 2.3 min (bands at 320 k-points) on 16 vCPUs (AMD EPYC), summing to 6.6 min.", "Our DFT code, r²SCAN single point with band energies (36 atoms, 24 k-points, bands at 1 k-point): 24 s on 4 vCPUs (AMD EPYC).", "BoltzTraP2, band interpolation and Boltzmann transport (36 atoms, 11 bands, 533 irreducible k-points): 18 s on 4 vCPUs (AMD EPYC).", "Together these used 1.8 vCPU-hours."]}}